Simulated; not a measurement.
{"material": "amorphous Al₀.₆Ge₀.₄O₁.₇ on GaN", "family": "amorphous insulators on GaN and silicon carbide", "design": {"channel": "GaN", "host": "Al", "guest": "Ge", "share": 0.4, "nitrogen": 0}, "what": "one periodic stack of amorphous Al₀.₆Ge₀.₄O₁.₇ and GaN(0001), with two interfaces", "formula": "Al28Ga120Ge19H18N120O89", "method": "Quenched from the melt with the learned potential PET-MAD, and partly relaxed in r²SCAN with the channel's inner planes held. The barriers use this stack's line-up, HSE06 edges for the channel, and dielectric-dependent PBE0 edges for the vibrating glass. The channel is two mirrored halves, whose backs are capped with hydrogen and face each other across a gap.", "check_against_measurements": {"summary": "Barriers for holes were compared with 18 photoemission values from three groups, mostly of simple oxides on GaN. A change of insulator within one group's values was 0.63 eV off, against 1.03 eV for predicting no change, but among the metal oxides alone it was hardly better than predicting no change. Barriers for electrons failed the same check (1.6 eV off, no better than no change), and oxynitrides, the interface's own dipole and the other properties are unchecked.", "properties": {"barrier for holes": {"bar": "missed, with an error in a change of 0.63 eV, where 0.5 was allowed and predicting no change gives 1.03", "least_change_taken_as_resolved": "0.65 eV"}}, "failed": {"barrier for electrons": "an error in a change of 1.63 eV, against a bar of 0.50 and 1.60 for predicting no change"}}, "known_limit": "Against 12 measured cases on GaN and SiC, ten of this method's conduction edges were within about 0.8 eV, as often high as low. MgO's was about 3 eV too low, and that of an oxide of Al and Ti 1.5 eV too high. So a change in the barrier for electrons between insulators was no better than predicting none.", "caveats": ["By our own rule, a cell is partly crystallised if its cations' strongest Bragg peak is over half a perfect crystal's. Glassy ones have 0.15 to 0.4 of it, and some lie between.", "The hybrid's gaps of these glasses can miss those of real films by about 2 eV either way. Silica's is 9.9 eV against a measured 8.9 (Afanas'ev and Stesmans, 2000), and MgO's barriers on GaN are 2.3 eV for holes and 0.1 for electrons, against a measured 1.2 and 2.8 (Supardan and colleagues, 2019)."], "against_photoemission": "This very pair wasn't compared. In the check's Al₂O₃ on GaN, the insulator's conduction edge over the channel's valence edge is 0.13 eV above the median of 3 series of measurements (whose values span 0.8 eV), and the barrier for holes is within 0.1 eV of the median of 2 series of measurements (whose values span 0.8 eV). In the check's Al₀.₆₄Ti₀.₃₆O₁.₆₈ on GaN, the insulator's conduction edge over the channel's valence edge is 1.55 eV above one group's measured value, and the barrier for holes is 0.66 eV above one group's measured value. This design may miss by another amount.", "quench_ps": 14.1, "partly_crystallised": false, "strongest_bragg_peak_of_the_cations": 0.165, "barriers_ev": {"electrons": 2.336, "holes": 1.282}, "r2scan_gap_at_one_k_point_ev": 1.338, "largest_force_left_ev_angstrom": 0.063, "structure_from_learned_potential": {"lattice_angstrom": [[9.567, 5.524, 0.0], [-9.567, 5.524, 0.0], [0.0, 0.0, 47.587]], "sites_fractional": [["Ga", 0.0015, 0.5058, 0.5924], ["Ga", 0.1701, 0.8372, 0.5892], ["Ga", 0.0016, 0.0013, 0.5912], ["Ga", 0.1683, 0.3372, 0.5914], ["Ga", 0.333, 0.6691, 0.5881], ["Ga", 0.3305, 0.1667, 0.5868], ["Ga", 0.499, 0.4976, 0.5871], ["Ga", 0.667, 0.8312, 0.5875], ["Ga", 0.5033, 0.0012, 0.5879], ["Ga", 0.6615, 0.3277, 0.5898], ["Ga", 0.8339, 0.6666, 0.5901], ["Ga", 0.8371, 0.1747, 0.589], ["N", 0.1667, 0.6689, 0.5759], ["N", 0.3368, 0.0018, 0.5754], ["N", 0.1645, 0.17, 0.5758], ["N", 0.335, 0.5034, 0.5761], ["N", 0.5018, 0.8342, 0.5753], ["N", 0.4991, 0.3314, 0.5748], ["N", 0.6689, 0.666, 0.5754], ["N", 0.8343, 0.002, 0.5775], ["N", 0.6654, 0.1667, 0.5748], ["N", 0.8304, 0.4966, 0.578], ["N", 0.9999, 0.8318, 0.5765], ["N", 0.0067, 0.3431, 0.5767], ["Ga", 0.1659, 0.6665, 0.5351], ["Ga", 0.3338, 0.9999, 0.5345], ["Ga", 0.1656, 0.1675, 0.5351], ["Ga", 0.3327, 0.4999, 0.535], ["Ga", 0.5001, 0.8334, 0.5344], ["Ga", 0.5004, 0.3328, 0.5343], ["Ga", 0.6675, 0.6665, 0.5346], ["Ga", 0.8343, 0.0009, 0.5356], ["Ga", 0.6665, 0.1669, 0.5345], ["Ga", 0.8334, 0.4993, 0.5359], ["Ga", 0.9999, 0.8332, 0.5354], ["Ga", 0.0018, 0.3357, 0.5357], ["N", 0.0, 0.5, 0.5216], ["N", 0.1667, 0.8333, 0.5216], ["N", 0.0, 0.0, 0.5216], ["N", 0.1667, 0.3333, 0.5216], ["N", 0.3333, 0.6667, 0.5216], ["N", 0.3333, 0.1667, 0.5216], ["N", 0.5, 0.5, 0.5216], ["N", 0.6667, 0.8333, 0.5216], ["N", 0.5, 0.0, 0.5216], ["N", 0.6667, 0.3333, 0.5216], ["N", 0.8333, 0.6667, 0.5216], ["N", 0.8333, 0.1667, 0.5216], ["Ga", 0.0, 0.5, 0.4805], ["Ga", 0.1667, 0.8333, 0.4805], ["Ga", 0.0, 0.0, 0.4805], ["Ga", 0.1667, 0.3333, 0.4805], ["Ga", 0.3333, 0.6667, 0.4805], ["Ga", 0.3333, 0.1667, 0.4805], ["Ga", 0.5, 0.5, 0.4805], ["Ga", 0.6667, 0.8333, 0.4805], ["Ga", 0.5, 0.0, 0.4805], ["Ga", 0.6667, 0.3333, 0.4805], ["Ga", 0.8333, 0.6667, 0.4805], ["Ga", 0.8333, 0.1667, 0.4805], ["N", 0.1667, 0.6667, 0.467], ["N", 0.3333, 1.0, 0.467], ["N", 0.1667, 0.1667, 0.467], ["N", 0.3333, 0.5, 0.467], ["N", 0.5, 0.8333, 0.467], ["N", 0.5, 0.3333, 0.467], ["N", 0.6667, 0.6667, 0.467], ["N", 0.8333, 1.0, 0.467], ["N", 0.6667, 0.1667, 0.467], ["N", 0.8333, 0.5, 0.467], ["N", 0.0, 0.8333, 0.467], ["N", 1.0, 0.3333, 0.467], ["Ga", 0.1667, 0.6667, 0.4259], ["Ga", 0.3333, 1.0, 0.4259], ["Ga", 0.1667, 0.1667, 0.4259], ["Ga", 0.3333, 0.5, 0.4259], ["Ga", 0.5, 0.8333, 0.4259], ["Ga", 0.5, 0.3333, 0.4259], ["Ga", 0.6667, 0.6667, 0.4259], ["Ga", 0.8333, 1.0, 0.4259], ["Ga", 0.6667, 0.1667, 0.4259], ["Ga", 0.8333, 0.5, 0.4259], ["Ga", 0.0, 0.8333, 0.4259], ["Ga", 1.0, 0.3333, 0.4259], ["N", 0.0, 0.5, 0.4124], ["N", 0.1667, 0.8333, 0.4124], ["N", 0.0, 0.0, 0.4124], ["N", 0.1667, 0.3333, 0.4124], ["N", 0.3333, 0.6667, 0.4124], ["N", 0.3333, 0.1667, 0.4124], ["N", 0.5, 0.5, 0.4124], ["N", 0.6667, 0.8333, 0.4124], ["N", 0.5, 0.0, 0.4124], ["N", 0.6667, 0.3333, 0.4124], ["N", 0.8333, 0.6667, 0.4124], ["N", 0.8333, 0.1667, 0.4124], ["Ga", 0.0, 0.5, 0.3713], ["Ga", 0.1667, 0.8333, 0.3713], ["Ga", 0.0, 0.0, 0.3713], ["Ga", 0.1667, 0.3333, 0.3713], ["Ga", 0.3333, 0.6667, 0.3713], ["Ga", 0.3333, 0.1667, 0.3713], ["Ga", 0.5, 0.5, 0.3713], ["Ga", 0.6667, 0.8333, 0.3713], ["Ga", 0.5, 0.0, 0.3713], ["Ga", 0.6667, 0.3333, 0.3713], ["Ga", 0.8333, 0.6667, 0.3713], ["Ga", 0.8333, 0.1667, 0.3713], ["N", 0.1667, 0.6667, 0.3578], ["N", 0.3333, 1.0, 0.3578], ["N", 0.1667, 0.1667, 0.3578], ["N", 0.3333, 0.5, 0.3578], ["N", 0.5, 0.8333, 0.3578], ["N", 0.5, 0.3333, 0.3578], ["N", 0.6667, 0.6667, 0.3578], ["N", 0.8333, 1.0, 0.3578], ["N", 0.6667, 0.1667, 0.3578], ["N", 0.8333, 0.5, 0.3578], ["N", 0.0, 0.8333, 0.3578], ["N", 1.0, 0.3333, 0.3578], ["H", 0.3333, 1.0, 0.3364], ["H", 0.1667, 0.1667, 0.3364], ["H", 0.3333, 0.5, 0.3364], ["H", 0.5, 0.8333, 0.3364], ["H", 0.6667, 0.6667, 0.3364], ["H", 0.6667, 0.1667, 0.3364], ["H", 0.8333, 0.5, 0.3364], ["H", 0.0, 0.8333, 0.3364], ["H", 1.0, 0.3333, 0.3364], ["Ga", 0.9991, 0.4978, 0.0014], ["Ga", 0.1603, 0.8268, 0.0005], ["Ga", 0.005, 0.001, 0.0012], ["Ga", 0.1705, 0.3332, 0.9998], ["Ga", 0.3328, 0.6647, 0.0013], ["Ga", 0.3322, 0.167, 0.003], ["Ga", 0.5054, 0.5017, 0.9983], ["Ga", 0.6695, 0.8403, 0.0003], ["Ga", 0.5037, 0.9997, 0.0004], ["Ga", 0.6633, 0.3319, 0.0016], ["Ga", 0.8322, 0.6703, 0.9982], ["Ga", 0.8406, 0.1734, 0.9987], ["N", 0.1649, 0.6642, 0.0147], ["N", 0.3322, 0.9958, 0.0124], ["N", 0.1677, 0.1662, 0.0149], ["N", 0.3379, 0.4997, 0.013], ["N", 0.4998, 0.8339, 0.0137], ["N", 0.4985, 0.332, 0.0147], ["N", 0.6693, 0.6731, 0.0132], ["N", 0.8396, 0.0066, 0.013], ["N", 0.6698, 0.1672, 0.0136], ["N", 0.8314, 0.5012, 0.0123], ["N", 0.9976, 0.8307, 0.0141], ["N", 0.004, 0.3347, 0.0138], ["Ga", 0.1665, 0.6663, 0.0551], ["Ga", 0.3331, 0.9988, 0.0544], ["Ga", 0.1664, 0.1667, 0.0553], ["Ga", 0.3344, 0.4995, 0.0541], ["Ga", 0.5002, 0.8333, 0.0547], ["Ga", 0.5, 0.334, 0.0551], ["Ga", 0.6672, 0.6675, 0.054], ["Ga", 0.8344, 0.0012, 0.0542], ["Ga", 0.6677, 0.1668, 0.0545], ["Ga", 0.8333, 0.501, 0.0542], ["Ga", 0.9991, 0.8324, 0.0547], ["Ga", 0.0005, 0.333, 0.0546], ["N", 0.0, 0.5, 0.068], ["N", 0.1667, 0.8333, 0.068], ["N", 0.0, 0.0, 0.068], ["N", 0.1667, 0.3333, 0.068], ["N", 0.3333, 0.6667, 0.068], ["N", 0.3333, 0.1667, 0.068], ["N", 0.5, 0.5, 0.068], ["N", 0.6667, 0.8333, 0.068], ["N", 0.5, 0.0, 0.068], ["N", 0.6667, 0.3333, 0.068], ["N", 0.8333, 0.6667, 0.068], ["N", 0.8333, 0.1667, 0.068], ["Ga", 0.0, 0.5, 0.1092], ["Ga", 0.1667, 0.8333, 0.1092], ["Ga", 0.0, 0.0, 0.1092], ["Ga", 0.1667, 0.3333, 0.1092], ["Ga", 0.3333, 0.6667, 0.1092], ["Ga", 0.3333, 0.1667, 0.1092], ["Ga", 0.5, 0.5, 0.1092], ["Ga", 0.6667, 0.8333, 0.1092], ["Ga", 0.5, 0.0, 0.1092], ["Ga", 0.6667, 0.3333, 0.1092], ["Ga", 0.8333, 0.6667, 0.1092], ["Ga", 0.8333, 0.1667, 0.1092], ["N", 0.1667, 0.6667, 0.1226], ["N", 0.3333, 1.0, 0.1226], ["N", 0.1667, 0.1667, 0.1226], ["N", 0.3333, 0.5, 0.1226], ["N", 0.5, 0.8333, 0.1226], ["N", 0.5, 0.3333, 0.1226], ["N", 0.6667, 0.6667, 0.1226], ["N", 0.8333, 1.0, 0.1226], ["N", 0.6667, 0.1667, 0.1226], ["N", 0.8333, 0.5, 0.1226], ["N", 0.0, 0.8333, 0.1226], ["N", 1.0, 0.3333, 0.1226], ["Ga", 0.1667, 0.6667, 0.1637], ["Ga", 0.3333, 1.0, 0.1637], ["Ga", 0.1667, 0.1667, 0.1637], ["Ga", 0.3333, 0.5, 0.1637], ["Ga", 0.5, 0.8333, 0.1637], ["Ga", 0.5, 0.3333, 0.1637], ["Ga", 0.6667, 0.6667, 0.1637], ["Ga", 0.8333, 1.0, 0.1637], ["Ga", 0.6667, 0.1667, 0.1637], ["Ga", 0.8333, 0.5, 0.1637], ["Ga", 0.0, 0.8333, 0.1637], ["Ga", 1.0, 0.3333, 0.1637], ["N", 0.0, 0.5, 0.1772], ["N", 0.1667, 0.8333, 0.1772], ["N", 0.0, 0.0, 0.1772], ["N", 0.1667, 0.3333, 0.1772], ["N", 0.3333, 0.6667, 0.1772], ["N", 0.3333, 0.1667, 0.1772], ["N", 0.5, 0.5, 0.1772], ["N", 0.6667, 0.8333, 0.1772], ["N", 0.5, 0.0, 0.1772], ["N", 0.6667, 0.3333, 0.1772], ["N", 0.8333, 0.6667, 0.1772], ["N", 0.8333, 0.1667, 0.1772], ["Ga", 0.0, 0.5, 0.2183], ["Ga", 0.1667, 0.8333, 0.2183], ["Ga", 0.0, 0.0, 0.2183], ["Ga", 0.1667, 0.3333, 0.2183], ["Ga", 0.3333, 0.6667, 0.2183], ["Ga", 0.3333, 0.1667, 0.2183], ["Ga", 0.5, 0.5, 0.2183], ["Ga", 0.6667, 0.8333, 0.2183], ["Ga", 0.5, 0.0, 0.2183], ["Ga", 0.6667, 0.3333, 0.2183], ["Ga", 0.8333, 0.6667, 0.2183], ["Ga", 0.8333, 0.1667, 0.2183], ["N", 0.1667, 0.6667, 0.2318], ["N", 0.3333, 1.0, 0.2318], ["N", 0.1667, 0.1667, 0.2318], ["N", 0.3333, 0.5, 0.2318], ["N", 0.5, 0.8333, 0.2318], ["N", 0.5, 0.3333, 0.2318], ["N", 0.6667, 0.6667, 0.2318], ["N", 0.8333, 1.0, 0.2318], ["N", 0.6667, 0.1667, 0.2318], ["N", 0.8333, 0.5, 0.2318], ["N", 0.0, 0.8333, 0.2318], ["N", 1.0, 0.3333, 0.2318], ["H", 0.3333, 1.0, 0.2532], ["H", 0.1667, 0.1667, 0.2532], ["H", 0.3333, 0.5, 0.2532], ["H", 0.5, 0.8333, 0.2532], ["H", 0.6667, 0.6667, 0.2532], ["H", 0.6667, 0.1667, 0.2532], ["H", 0.8333, 0.5, 0.2532], ["H", 0.0, 0.8333, 0.2532], ["H", 1.0, 0.3333, 0.2532], ["O", 0.4056, 0.5056, 0.8189], ["O", 0.8235, 0.4767, 0.9228], ["O", 0.7948, 0.4051, 0.7626], ["Al", 0.3439, 0.5302, 0.8499], ["Al", 0.7648, 0.9909, 0.7739], ["O", 0.4576, 0.1348, 0.9131], ["O", 0.5347, 0.1638, 0.8601], ["O", 0.6178, 0.8218, 0.768], ["O", 0.1981, 0.6817, 0.9133], ["O", 0.7027, 0.6749, 0.819], ["Ge", 0.178, 0.0956, 0.9403], ["Al", 0.6793, 0.174, 0.6419], ["O", 0.8044, 0.6538, 0.6298], ["O", 0.6094, 0.2817, 0.6288], ["Ge", 0.2608, 0.2084, 0.6981], ["Al", 0.1494, 0.2124, 0.8597], ["Ge", 0.906, 0.9971, 0.8347], ["O", 0.1301, 0.232, 0.6832], ["Ge", 0.8707, 0.2983, 0.7536], ["O", 0.6782, 0.8916, 0.9631], ["O", 0.9914, 0.7214, 0.9054], ["O", 0.5329, 0.8218, 0.6767], ["O", 0.0899, 0.1404, 0.8245], ["O", 0.0288, 0.411, 0.6668], ["Ge", 0.1639, 0.5276, 0.7793], ["Ge", 0.4963, 0.1688, 0.9476], ["Al", 0.1735, 0.824, 0.9], ["O", 0.8186, 0.6479, 0.8632], ["O", 0.6439, 0.6598, 0.9183], ["O", 0.5766, 0.2024, 0.8025], ["Ge", 0.168, 0.3826, 0.6638], ["Ge", 0.0328, 0.9801, 0.7461], ["Ge", 0.4724, 0.7038, 0.7509], ["O", 0.2566, 0.7259, 0.6786], ["Ge", 0.6238, 0.3225, 0.7731], ["Al", 0.8458, 0.966, 0.8918], ["O", 0.9571, 0.6201, 0.8146], ["Ge", 0.4918, 0.5117, 0.9062], ["O", 0.5178, 0.4783, 0.6253], ["O", 0.7416, 0.382, 0.8726], ["O", 0.2124, 0.8793, 0.6277], ["Al", 0.5536, 0.509, 0.8081], ["O", 0.0411, 0.754, 0.669], ["O", 0.9215, 0.3459, 0.719], ["Ge", 0.1603, 0.6475, 0.9491], ["O", 0.6186, 0.5871, 0.6766], ["O", 0.3272, 0.1678, 0.6262], ["Ge", 0.8679, 0.3471, 0.6851], ["O", 0.0263, 0.5956, 0.6281], ["O", 0.4826, 0.1933, 0.7532], ["O", 0.8884, 0.8887, 0.92], ["O", 0.2059, 0.0322, 0.6787], ["O", 0.8347, 0.333, 0.8254], ["O", 0.9109, 0.0246, 0.7537], ["O", 0.2762, 0.9094, 0.8724], ["Al", 0.3657, 0.266, 0.7544], ["O", 0.7991, 0.0055, 0.8102], ["O", 0.8394, 0.1992, 0.9599], ["O", 0.6137, 0.419, 0.8282], ["Al", 0.3809, 0.6983, 0.6954], ["Al", 0.6788, 0.6805, 0.8568], ["O", 0.1165, 0.772, 0.9625], ["Ge", 0.3441, 0.0686, 0.8567], ["O", 0.3806, 0.7737, 0.731], ["Al", 0.8761, 0.7045, 0.8273], ["O", 0.5415, 0.429, 0.7739], ["O", 0.4136, 0.3125, 0.6755], ["O", 0.0443, 0.9801, 0.9639], ["Al", 0.6142, 0.2597, 0.8956], ["O", 0.3066, 0.645, 0.8667], ["Al", 0.6885, 0.5061, 0.9419], ["O", 0.971, 0.8672, 0.7164], ["O", 0.0094, 0.4896, 0.9617], ["O", 0.7451, 0.132, 0.7623], ["O", 0.225, 0.8899, 0.7231], ["O", 0.7103, 0.9595, 0.9131], ["O", 0.0285, 0.9955, 0.6281], ["O", 0.6196, 0.7746, 0.6263], ["Al", 0.163, 0.5282, 0.8864], ["O", 0.0828, 0.9241, 0.7753], ["O", 0.5514, 0.5034, 0.9625], ["O", 0.339, 0.1578, 0.9622], ["Al", 0.1854, 0.7252, 0.6469], ["Ge", 0.5047, 0.83, 0.6422], ["Al", 0.9843, 0.812, 0.9373], ["Al", 0.1724, 0.3453, 0.9288], ["O", 0.2931, 0.0195, 0.8214], ["O", 0.8213, 0.4703, 0.6753], ["O", 0.5504, 0.9985, 0.628], ["O", 0.1506, 0.1881, 0.9145], ["O", 0.5094, 0.5635, 0.8702], ["O", 0.8329, 0.6793, 0.9585], ["Ge", 0.6693, 0.306, 0.8376], ["Al", 0.6435, 0.6357, 0.6428], ["O", 0.7212, 0.2098, 0.9175], ["O", 0.289, 0.1839, 0.8661], ["O", 0.035, 0.3604, 0.7693], ["O", 0.1404, 0.5174, 0.8161], ["O", 0.1914, 0.3841, 0.8661], ["Ge", 0.2659, 0.8146, 0.7505], ["Al", 0.1462, 0.0341, 0.8058], ["O", 0.3682, 0.9249, 0.7762], ["O", 0.0519, 0.3958, 0.9154], ["O", 0.6403, 0.3232, 0.962], ["O", 0.1335, 0.6527, 0.7625], ["Al", 0.4682, 0.4952, 0.6964], ["Al", 0.6942, 0.0625, 0.9402], ["Al", 0.7164, 0.8221, 0.9339], ["O", 0.1669, 0.9488, 0.9232], ["O", 0.5661, 0.4028, 0.9117], ["Al", 0.1816, 0.0149, 0.6408], ["O", 0.3366, 0.7175, 0.6266], ["O", 0.7197, 0.1887, 0.6769], ["O", 0.8322, 0.2273, 0.6241], ["Al", 0.3993, 0.085, 0.789], ["O", 0.1664, 0.2909, 0.9632], ["O", 0.3104, 0.6627, 0.9634], ["Al", 0.9027, 0.605, 0.6522], ["Ge", 0.1048, 0.8662, 0.6976], ["Ge", 0.9861, 0.4985, 0.8313], ["O", 0.7641, 0.864, 0.8615], ["O", 0.324, 0.5166, 0.6803], ["Al", 0.4734, 0.3146, 0.6414], ["O", 0.983, 0.8887, 0.8272], ["O", 0.4888, 0.6381, 0.7186], ["O", 0.333, 0.5656, 0.7694], ["O", 0.9669, 0.0947, 0.8692], ["O", 0.3322, 0.4827, 0.9172], ["Al", 0.8841, 0.3546, 0.9341], ["O", 0.3786, 0.3582, 0.7227], ["O", 0.0149, 0.5349, 0.8685], ["Al", 0.8746, 0.5569, 0.8871], ["O", 0.2943, 0.174, 0.7856], ["O", 0.1996, 0.1262, 0.7323], ["O", 0.5313, 0.0358, 0.9604], ["O", 0.2038, 0.3738, 0.6287]]}, "structure_after_r2scan": {"lattice_angstrom": [[9.567, 5.524, 0.0], [-9.567, 5.524, 0.0], [0.0, 0.0, 47.587]], "sites_fractional": [["Ga", 0.0006, 0.504, 0.5923], ["Ga", 0.1692, 0.8357, 0.5893], ["Ga", 0.0011, 0.0003, 0.5911], ["Ga", 0.1674, 0.3363, 0.5916], ["Ga", 0.3322, 0.6679, 0.5881], ["Ga", 0.3302, 0.1658, 0.5871], ["Ga", 0.4985, 0.4963, 0.5873], ["Ga", 0.6659, 0.8294, 0.5879], ["Ga", 0.503, 0.9995, 0.5882], ["Ga", 0.6607, 0.3258, 0.59], ["Ga", 0.833, 0.6652, 0.5902], ["Ga", 0.8366, 0.174, 0.5892], ["N", 0.1661, 0.6679, 0.5759], ["N", 0.3365, 0.0007, 0.5756], ["N", 0.1645, 0.1696, 0.5759], ["N", 0.3346, 0.5023, 0.5762], ["N", 0.5014, 0.8331, 0.5753], ["N", 0.4988, 0.3304, 0.5749], ["N", 0.6681, 0.6648, 0.5755], ["N", 0.8332, 0.0007, 0.5776], ["N", 0.6644, 0.1652, 0.5748], ["N", 0.8295, 0.4954, 0.578], ["N", 0.9992, 0.8306, 0.5765], ["N", 0.0059, 0.3417, 0.5766], ["Ga", 0.1658, 0.6664, 0.5352], ["Ga", 0.3339, 0.9999, 0.5347], ["Ga", 0.1657, 0.1676, 0.5353], ["Ga", 0.3326, 0.4997, 0.5352], ["Ga", 0.5001, 0.8334, 0.5345], ["Ga", 0.5004, 0.3327, 0.5344], ["Ga", 0.6674, 0.6664, 0.5347], ["Ga", 0.8341, 0.0007, 0.5357], ["Ga", 0.6663, 0.1668, 0.5346], ["Ga", 0.8332, 0.4991, 0.536], ["Ga", 0.9998, 0.833, 0.5355], ["Ga", 0.0018, 0.3356, 0.5357], ["N", 0.0, 0.5, 0.5216], ["N", 0.1667, 0.8333, 0.5216], ["N", 0.0, 0.0, 0.5216], ["N", 0.1667, 0.3333, 0.5216], ["N", 0.3333, 0.6667, 0.5216], ["N", 0.3333, 0.1667, 0.5216], ["N", 0.5, 0.5, 0.5216], ["N", 0.6667, 0.8333, 0.5216], ["N", 0.5, 0.0, 0.5216], ["N", 0.6667, 0.3333, 0.5216], ["N", 0.8333, 0.6667, 0.5216], ["N", 0.8333, 0.1667, 0.5216], ["Ga", 0.0, 0.5, 0.4805], ["Ga", 0.1667, 0.8333, 0.4805], ["Ga", 0.0, 0.0, 0.4805], ["Ga", 0.1667, 0.3333, 0.4805], ["Ga", 0.3333, 0.6667, 0.4805], ["Ga", 0.3333, 0.1667, 0.4805], ["Ga", 0.5, 0.5, 0.4805], ["Ga", 0.6667, 0.8333, 0.4805], ["Ga", 0.5, 0.0, 0.4805], ["Ga", 0.6667, 0.3333, 0.4805], ["Ga", 0.8333, 0.6667, 0.4805], ["Ga", 0.8333, 0.1667, 0.4805], ["N", 0.1667, 0.6667, 0.467], ["N", 0.3333, 1.0, 0.467], ["N", 0.1667, 0.1667, 0.467], ["N", 0.3333, 0.5, 0.467], ["N", 0.5, 0.8333, 0.467], ["N", 0.5, 0.3333, 0.467], ["N", 0.6667, 0.6667, 0.467], ["N", 0.8333, 1.0, 0.467], ["N", 0.6667, 0.1667, 0.467], ["N", 0.8333, 0.5, 0.467], ["N", 0.0, 0.8333, 0.467], ["N", 1.0, 0.3333, 0.467], ["Ga", 0.1667, 0.6667, 0.4259], ["Ga", 0.3333, 1.0, 0.4259], ["Ga", 0.1667, 0.1667, 0.4259], ["Ga", 0.3333, 0.5, 0.4259], ["Ga", 0.5, 0.8333, 0.4259], ["Ga", 0.5, 0.3333, 0.4259], ["Ga", 0.6667, 0.6667, 0.4259], ["Ga", 0.8333, 1.0, 0.4259], ["Ga", 0.6667, 0.1667, 0.4259], ["Ga", 0.8333, 0.5, 0.4259], ["Ga", 0.0, 0.8333, 0.4259], ["Ga", 1.0, 0.3333, 0.4259], ["N", 0.0, 0.5, 0.4124], ["N", 0.1667, 0.8333, 0.4124], ["N", 0.0, 0.0, 0.4124], ["N", 0.1667, 0.3333, 0.4124], ["N", 0.3333, 0.6667, 0.4124], ["N", 0.3333, 0.1667, 0.4124], ["N", 0.5, 0.5, 0.4124], ["N", 0.6667, 0.8333, 0.4124], ["N", 0.5, 0.0, 0.4124], ["N", 0.6667, 0.3333, 0.4124], ["N", 0.8333, 0.6667, 0.4124], ["N", 0.8333, 0.1667, 0.4124], ["Ga", 0.0, 0.5, 0.3713], ["Ga", 0.1667, 0.8333, 0.3713], ["Ga", 0.0, 0.0, 0.3713], ["Ga", 0.1667, 0.3333, 0.3713], ["Ga", 0.3333, 0.6667, 0.3713], ["Ga", 0.3333, 0.1667, 0.3713], ["Ga", 0.5, 0.5, 0.3713], ["Ga", 0.6667, 0.8333, 0.3713], ["Ga", 0.5, 0.0, 0.3713], ["Ga", 0.6667, 0.3333, 0.3713], ["Ga", 0.8333, 0.6667, 0.3713], ["Ga", 0.8333, 0.1667, 0.3713], ["N", 0.1667, 0.6667, 0.3578], ["N", 0.3333, 1.0, 0.3578], ["N", 0.1667, 0.1667, 0.3578], ["N", 0.3333, 0.5, 0.3578], ["N", 0.5, 0.8333, 0.3578], ["N", 0.5, 0.3333, 0.3578], ["N", 0.6667, 0.6667, 0.3578], ["N", 0.8333, 1.0, 0.3578], ["N", 0.6667, 0.1667, 0.3578], ["N", 0.8333, 0.5, 0.3578], ["N", 0.0, 0.8333, 0.3578], ["N", 1.0, 0.3333, 0.3578], ["H", 0.3333, 1.0, 0.3364], ["H", 0.1667, 0.1667, 0.3364], ["H", 0.3333, 0.5, 0.3364], ["H", 0.5, 0.8333, 0.3364], ["H", 0.6667, 0.6667, 0.3364], ["H", 0.6667, 0.1667, 0.3364], ["H", 0.8333, 0.5, 0.3364], ["H", 0.0, 0.8333, 0.3364], ["H", 1.0, 0.3333, 0.3364], ["Ga", 0.9979, 0.4972, 0.0012], ["Ga", 0.1589, 0.8258, 0.0003], ["Ga", 0.0044, 0.001, 0.0008], ["Ga", 0.1685, 0.3334, 1.0], ["Ga", 0.3317, 0.6648, 0.0012], ["Ga", 0.3306, 0.1666, 0.0028], ["Ga", 0.5044, 0.5022, 0.9977], ["Ga", 0.6683, 0.8402, 0.0002], ["Ga", 0.5018, 0.9993, 0.0004], ["Ga", 0.6623, 0.3311, 0.0021], ["Ga", 0.8316, 0.67, 0.9981], ["Ga", 0.8393, 0.1731, 0.9984], ["N", 0.1635, 0.6636, 0.0147], ["N", 0.3309, 0.9954, 0.0124], ["N", 0.1668, 0.166, 0.0149], ["N", 0.3374, 0.5, 0.0129], ["N", 0.4989, 0.834, 0.0136], ["N", 0.4974, 0.3324, 0.0144], ["N", 0.6687, 0.673, 0.0129], ["N", 0.839, 0.0065, 0.0127], ["N", 0.6684, 0.1664, 0.0136], ["N", 0.8305, 0.5008, 0.0124], ["N", 0.9967, 0.8304, 0.014], ["N", 0.0017, 0.3342, 0.0139], ["Ga", 0.1663, 0.6662, 0.055], ["Ga", 0.3329, 0.9987, 0.0543], ["Ga", 0.1662, 0.1667, 0.0552], ["Ga", 0.3344, 0.4996, 0.0539], ["Ga", 0.5, 0.8333, 0.0546], ["Ga", 0.4996, 0.3342, 0.055], ["Ga", 0.6671, 0.6675, 0.0538], ["Ga", 0.8345, 0.0014, 0.054], ["Ga", 0.6675, 0.1666, 0.0545], ["Ga", 0.8334, 0.5012, 0.0542], ["Ga", 0.9989, 0.8324, 0.0546], ["Ga", 0.0002, 0.333, 0.0545], ["N", 0.0, 0.5, 0.068], ["N", 0.1667, 0.8333, 0.068], ["N", 0.0, 0.0, 0.068], ["N", 0.1667, 0.3333, 0.068], ["N", 0.3333, 0.6667, 0.068], ["N", 0.3333, 0.1667, 0.068], ["N", 0.5, 0.5, 0.068], ["N", 0.6667, 0.8333, 0.068], ["N", 0.5, 0.0, 0.068], ["N", 0.6667, 0.3333, 0.068], ["N", 0.8333, 0.6667, 0.068], ["N", 0.8333, 0.1667, 0.068], ["Ga", 0.0, 0.5, 0.1092], ["Ga", 0.1667, 0.8333, 0.1092], ["Ga", 0.0, 0.0, 0.1092], ["Ga", 0.1667, 0.3333, 0.1092], ["Ga", 0.3333, 0.6667, 0.1092], ["Ga", 0.3333, 0.1667, 0.1092], ["Ga", 0.5, 0.5, 0.1092], ["Ga", 0.6667, 0.8333, 0.1092], ["Ga", 0.5, 0.0, 0.1092], ["Ga", 0.6667, 0.3333, 0.1092], ["Ga", 0.8333, 0.6667, 0.1092], ["Ga", 0.8333, 0.1667, 0.1092], ["N", 0.1667, 0.6667, 0.1226], ["N", 0.3333, 1.0, 0.1226], ["N", 0.1667, 0.1667, 0.1226], ["N", 0.3333, 0.5, 0.1226], ["N", 0.5, 0.8333, 0.1226], ["N", 0.5, 0.3333, 0.1226], ["N", 0.6667, 0.6667, 0.1226], ["N", 0.8333, 1.0, 0.1226], ["N", 0.6667, 0.1667, 0.1226], ["N", 0.8333, 0.5, 0.1226], ["N", 0.0, 0.8333, 0.1226], ["N", 1.0, 0.3333, 0.1226], ["Ga", 0.1667, 0.6667, 0.1637], ["Ga", 0.3333, 1.0, 0.1637], ["Ga", 0.1667, 0.1667, 0.1637], ["Ga", 0.3333, 0.5, 0.1637], ["Ga", 0.5, 0.8333, 0.1637], ["Ga", 0.5, 0.3333, 0.1637], ["Ga", 0.6667, 0.6667, 0.1637], ["Ga", 0.8333, 1.0, 0.1637], ["Ga", 0.6667, 0.1667, 0.1637], ["Ga", 0.8333, 0.5, 0.1637], ["Ga", 0.0, 0.8333, 0.1637], ["Ga", 1.0, 0.3333, 0.1637], ["N", 0.0, 0.5, 0.1772], ["N", 0.1667, 0.8333, 0.1772], ["N", 0.0, 0.0, 0.1772], ["N", 0.1667, 0.3333, 0.1772], ["N", 0.3333, 0.6667, 0.1772], ["N", 0.3333, 0.1667, 0.1772], ["N", 0.5, 0.5, 0.1772], ["N", 0.6667, 0.8333, 0.1772], ["N", 0.5, 0.0, 0.1772], ["N", 0.6667, 0.3333, 0.1772], ["N", 0.8333, 0.6667, 0.1772], ["N", 0.8333, 0.1667, 0.1772], ["Ga", 0.0, 0.5, 0.2183], ["Ga", 0.1667, 0.8333, 0.2183], ["Ga", 0.0, 0.0, 0.2183], ["Ga", 0.1667, 0.3333, 0.2183], ["Ga", 0.3333, 0.6667, 0.2183], ["Ga", 0.3333, 0.1667, 0.2183], ["Ga", 0.5, 0.5, 0.2183], ["Ga", 0.6667, 0.8333, 0.2183], ["Ga", 0.5, 0.0, 0.2183], ["Ga", 0.6667, 0.3333, 0.2183], ["Ga", 0.8333, 0.6667, 0.2183], ["Ga", 0.8333, 0.1667, 0.2183], ["N", 0.1667, 0.6667, 0.2318], ["N", 0.3333, 1.0, 0.2318], ["N", 0.1667, 0.1667, 0.2318], ["N", 0.3333, 0.5, 0.2318], ["N", 0.5, 0.8333, 0.2318], ["N", 0.5, 0.3333, 0.2318], ["N", 0.6667, 0.6667, 0.2318], ["N", 0.8333, 1.0, 0.2318], ["N", 0.6667, 0.1667, 0.2318], ["N", 0.8333, 0.5, 0.2318], ["N", 0.0, 0.8333, 0.2318], ["N", 1.0, 0.3333, 0.2318], ["H", 0.3333, 1.0, 0.2532], ["H", 0.1667, 0.1667, 0.2532], ["H", 0.3333, 0.5, 0.2532], ["H", 0.5, 0.8333, 0.2532], ["H", 0.6667, 0.6667, 0.2532], ["H", 0.6667, 0.1667, 0.2532], ["H", 0.8333, 0.5, 0.2532], ["H", 0.0, 0.8333, 0.2532], ["H", 1.0, 0.3333, 0.2532], ["O", 0.3897, 0.4783, 0.8206], ["O", 0.82, 0.4726, 0.9223], ["O", 0.7859, 0.4007, 0.7669], ["Al", 0.335, 0.5184, 0.8508], ["Al", 0.754, 0.9856, 0.7737], ["O", 0.4453, 0.14, 0.9132], ["O", 0.521, 0.1633, 0.8603], ["O", 0.6072, 0.8143, 0.7684], ["O", 0.1906, 0.6742, 0.9132], ["O", 0.6849, 0.665, 0.8212], ["Ge", 0.1763, 0.0874, 0.9398], ["Al", 0.6778, 0.1718, 0.6422], ["O", 0.8007, 0.65, 0.6297], ["O", 0.6052, 0.277, 0.6288], ["Ge", 0.2561, 0.2027, 0.6985], ["Al", 0.1404, 0.2062, 0.8571], ["Ge", 0.8956, 0.9893, 0.834], ["O", 0.1266, 0.226, 0.6827], ["Ge", 0.8551, 0.2938, 0.755], ["O", 0.6744, 0.8928, 0.9631], ["O", 0.9846, 0.7162, 0.9049], ["O", 0.5289, 0.8162, 0.677], ["O", 0.078, 0.1309, 0.8227], ["O", 0.0244, 0.407, 0.6692], ["Ge", 0.1524, 0.5172, 0.7791], ["Ge", 0.4946, 0.1692, 0.9472], ["Al", 0.1664, 0.8153, 0.8995], ["O", 0.8058, 0.6419, 0.864], ["O", 0.6283, 0.6725, 0.9158], ["O", 0.5644, 0.1789, 0.8049], ["Ge", 0.1626, 0.3785, 0.6644], ["Ge", 0.0217, 0.9765, 0.7454], ["Ge", 0.4628, 0.6952, 0.7512], ["O", 0.2537, 0.7194, 0.6781], ["Ge", 0.6169, 0.3271, 0.7793], ["Al", 0.844, 0.9662, 0.8916], ["O", 0.9465, 0.6121, 0.8164], ["Ge", 0.4849, 0.5118, 0.9075], ["O", 0.5145, 0.475, 0.6256], ["O", 0.7261, 0.3801, 0.871], ["O", 0.2082, 0.8767, 0.6278], ["Al", 0.5435, 0.5052, 0.8077], ["O", 0.0353, 0.7467, 0.6689], ["O", 0.9047, 0.3518, 0.7207], ["Ge", 0.1567, 0.6447, 0.9491], ["O", 0.6146, 0.5808, 0.6769], ["O", 0.3244, 0.1665, 0.6263], ["Ge", 0.8598, 0.3415, 0.686], ["O", 0.024, 0.5916, 0.628], ["O", 0.4847, 0.1959, 0.7565], ["O", 0.8826, 0.8846, 0.9199], ["O", 0.2009, 0.0264, 0.6787], ["O", 0.8313, 0.3176, 0.8271], ["O", 0.8994, 0.0206, 0.7531], ["O", 0.2726, 0.903, 0.8725], ["Al", 0.367, 0.2672, 0.7556], ["O", 0.7861, 0.9969, 0.81], ["O", 0.8332, 0.1996, 0.9597], ["O", 0.6412, 0.4166, 0.8168], ["Al", 0.3758, 0.6913, 0.6955], ["Al", 0.6679, 0.6786, 0.8591], ["O", 0.1116, 0.7678, 0.9626], ["Ge", 0.3312, 0.0582, 0.8556], ["O", 0.3692, 0.7615, 0.7309], ["Al", 0.8606, 0.694, 0.8279], ["O", 0.5235, 0.4275, 0.7734], ["O", 0.4097, 0.3066, 0.6758], ["O", 0.0419, 0.9762, 0.9638], ["Al", 0.6018, 0.26, 0.895], ["O", 0.2996, 0.6352, 0.867], ["Al", 0.6872, 0.4981, 0.9429], ["O", 0.9604, 0.8648, 0.7153], ["O", 0.0058, 0.4871, 0.9616], ["O", 0.7325, 0.1249, 0.7623], ["O", 0.2125, 0.8768, 0.7223], ["O", 0.7143, 0.9688, 0.9131], ["O", 0.0267, 0.9942, 0.628], ["O", 0.6166, 0.7709, 0.6266], ["Al", 0.153, 0.5189, 0.886], ["O", 0.066, 0.9142, 0.7744], ["O", 0.5503, 0.5076, 0.9616], ["O", 0.3357, 0.155, 0.9623], ["Al", 0.1815, 0.7225, 0.647], ["Ge", 0.5015, 0.8262, 0.6427], ["Al", 0.9779, 0.8067, 0.9367], ["Al", 0.1624, 0.3368, 0.9289], ["O", 0.2788, 0.0059, 0.8206], ["O", 0.8116, 0.4604, 0.6738], ["O", 0.5504, 0.9958, 0.6281], ["O", 0.1449, 0.1807, 0.9152], ["O", 0.4986, 0.5488, 0.8704], ["O", 0.829, 0.6727, 0.9583], ["Ge", 0.6627, 0.29, 0.8367], ["Al", 0.6402, 0.632, 0.6434], ["O", 0.707, 0.2089, 0.9179], ["O", 0.2741, 0.1718, 0.865], ["O", 0.023, 0.3502, 0.7693], ["O", 0.1313, 0.5109, 0.816], ["O", 0.1789, 0.3741, 0.866], ["Ge", 0.2524, 0.8018, 0.7499], ["Al", 0.1351, 0.0241, 0.8046], ["O", 0.3537, 0.9133, 0.7752], ["O", 0.0425, 0.387, 0.915], ["O", 0.6368, 0.3238, 0.9625], ["O", 0.1202, 0.64, 0.7618], ["Al", 0.4646, 0.4891, 0.6969], ["Al", 0.689, 0.0638, 0.94], ["Al", 0.7112, 0.8266, 0.9334], ["O", 0.1619, 0.9401, 0.9231], ["O", 0.5683, 0.4101, 0.9123], ["Al", 0.1792, 0.0136, 0.6411], ["O", 0.3349, 0.7175, 0.6263], ["O", 0.7161, 0.1807, 0.6772], ["O", 0.8302, 0.2281, 0.624], ["Al", 0.3917, 0.0748, 0.7883], ["O", 0.157, 0.2915, 0.9636], ["O", 0.3092, 0.6662, 0.9634], ["Al", 0.8985, 0.5988, 0.6519], ["Ge", 0.0943, 0.8611, 0.6974], ["Ge", 0.9768, 0.4886, 0.8314], ["O", 0.7551, 0.8614, 0.8621], ["O", 0.3206, 0.511, 0.6805], ["Al", 0.4714, 0.312, 0.6419], ["O", 0.9684, 0.8778, 0.8268], ["O", 0.4838, 0.6315, 0.7191], ["O", 0.3249, 0.5596, 0.7706], ["O", 0.9622, 0.09, 0.8682], ["O", 0.3223, 0.4751, 0.9178], ["Al", 0.8792, 0.3518, 0.9337], ["O", 0.3732, 0.3507, 0.7229], ["O", 0.005, 0.5262, 0.8687], ["Al", 0.8668, 0.552, 0.8867], ["O", 0.2845, 0.1637, 0.7853], ["O", 0.1904, 0.1187, 0.7321], ["O", 0.5271, 0.0356, 0.9603], ["O", 0.1958, 0.3751, 0.6288]]}, "definitions": "The barrier for holes is the channel's valence edge less the insulator's, and that for electrons is the insulator's conduction edge less the channel's. By our own rule, the glass's valence edge passes over one filled level for every 20 anions, which in oxides usually puts it 0.2 to 0.7 eV under the highest, and with nitrogen can put it further. Its conduction edge passes over up to as many empty levels that are spread over fewer than ten atoms.", "run_times": ["r²SCAN and HSE06 on the channel's crystal (4 atoms): 11 s on 16 vCPUs (Intel Xeon).", "melt, quench and vibrations of the glass with PET-MAD, 6 runs (116 atoms): 2,377 to 3,209 s each on 4 vCPUs (AMD EPYC).", "r²SCAN relaxation of the glass in the DFT code, 6 runs (116 atoms): 170 to 387 s each on 16 vCPUs (AMD EPYC, Intel Xeon).", "levels of the glass in the DFT code, once with HSE06 and twice with dielectric-dependent PBE0, 6 runs (116 atoms): 204 to 743 s each on 16 vCPUs (AMD EPYC, Intel Xeon).", "melt and quench of the insulator on the channel with PET-MAD, 10 runs (304 atoms): 1,402 to 1,992 s each on 16 vCPUs (AMD EPYC).", "r²SCAN relaxation of the stack in the DFT code, 10 runs (394 atoms): 361 to 663 s each on 16 vCPUs (AMD EPYC, Intel Xeon)."]}